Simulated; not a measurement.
{"formula": "Pd2OF2", "space_group": "P1", "property": "spin–orbit splittings at the band edges", "method": {"name": "r²SCAN with spin–orbit coupling", "program": "dft", "known_error": "In our tests on 11 semiconductors with no atom heavier than tellurium, r²SCAN's split-off energies were typically 5% under the measured ones (in Carrier and Wei, arXiv:cond-mat/0403409), while its gaps are usually too narrow, and its spin splittings have had only one test against measurement (Sakano et al., arXiv:1205.3005)."}, "notes": ["The bands, and so the gap, were made self-consistent with spin–orbit coupling, with no atom moved.", "Coordinates of k are in the reciprocal axes of the conventional cell."], "caution": "The crystal's structure or ground state is in some doubt; see the notes after the results.", "structure": {"cell": {"a": 4.698, "b": 5.317, "c": 5.832, "alpha": 77.74, "beta": 72.34, "gamma": 82.44}, "sites": [["Pd", "1a", 0, 0, 0], ["Pd", "1a", 0.1703, 0.5443, 0.6361], ["Pd", "1a", 0.4435, 0.3321, 0.9977], ["Pd", "1a", 0.684, 0.0355, 0.6287], ["O", "1a", 0.8459, 0.2898, 0.7746], ["O", "1a", 0.8827, 0.7715, 0.8281], ["F", "1a", 0.0348, 0.2498, 0.2081], ["F", "1a", 0.1801, 0.7157, 0.1953], ["F", "1a", 0.4566, 0.2985, 0.4303], ["F", "1a", 0.5204, 0.7744, 0.5094]], "relaxed_in": "r²SCAN", "starting_structure": "a calculated one from the Open Quantum Materials Database"}, "values": {"r²SCAN_gap_without_the_coupling_eV": 0.21, "r²SCAN_gap_with_the_coupling_eV": 0.18, "valence_top_at": "near k = (0.06, 0.31, 0.52)", "conduction_bottom_at": "near k = (0.39, 0.43, 0.21)", "valence_spin_splitting_meV": 36, "conduction_spin_splitting_meV": 33}, "ground_state": {"method": "r²SCAN", "program": "dft", "energy_above_hull_meV_per_atom": 134, "magnetic_order": "none"}, "notes_on_the_results": {"notes": ["Without the coupling, neither edge is a threefold level that lies clear of the other bands, so no split-off energy is given.", "Spins at the valence edge: the band's two branches lie 36 meV apart, with their spins roughly along [2 3 1]. The edge is a valley away from the k-points at which time reversal makes them meet, so it has no linear coefficient. Of such points the band comes nearest to the edge at the zone-boundary point k = (0, 0, 0.5), 14 meV lower, near which its branches part by 2αk, with α of 0.07 eV Å roughly along [1 0 0], 0.06 roughly along [0 3 −1], and next to nothing at right angles to both.", "Spins at the conduction edge: the band's two branches lie 33 meV apart, with their spins roughly along [2 3 −3]. The edge is a valley away from the k-points at which time reversal makes them meet, so it has no linear coefficient. Of such points the band comes nearest to the edge at the zone-boundary point k = (0.5, 0.5, 0.5), 73 meV higher, near which its branches part by 2αk, with α of 0.13 eV Å roughly along [1 −1 0], under 0.05 roughly along [0 0 1], and next to nothing at right angles to both.", "The remaining notes are on the crystal's structure and ground state.", "Another structure of this formula, one from OQMD in space group I4_1/amd, lies 26 meV per atom below the crystal.", "In r²SCAN, a gap as narrow as this crystal's is often half the real one, or less."]}, "run_times": {"this_property": ["r²SCAN+SOC single point with band energies (10 atoms, 112 k-points, with a search for the band edges over many further k-points): 33 s on 16 vCPUs (AMD EPYC)."]}}